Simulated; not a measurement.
{"formula": "BaAgPuTe3", "space_group": "Cmcm", "property": "orbital make-up of the electronic states", "method": {"name": "r²SCAN+rVV10, with Löwdin's projections of the states", "program": "our DFT code", "known_error": "In our tests on 61 crystals, our DFT code and VASP agreed within 0.05 eV on a centre and 1 point on a share nine times in ten, but another choice of orbitals often changes a share by 10 to 60% of itself, and typically moves a centre by 0.1 eV, or by 0.3 for an early metal's d and 0.7 for a metal's p."}, "notes": ["Our DFT code projects the states on free atoms' orbitals, made orthogonal by Löwdin's method, and our own script averages over energy, so counts and shares are approximate.", "A shell's centre is the mean energy of the middle 80% of its filled states, over all its element's atoms, and its marks are the means around their 10% and 90% points. Its count includes its share of the bonds, so a formally empty shell has one too.", "Energies are from the valence-band top, and states are counted down to −12 eV, or −17 for Ba 5p, Pu 6d, Te 5s and Te 5p. A shell may have gaps between its marks, so its centre is a mean and needn't be a level. Weight in a distant band can pull a mark far out, and the centre too.", "In reality the 5f states of Pu are much changed by spin–orbit coupling and by correlation, which are left out, so their figures are only a rough guide.", "The shares of the highest filled and the lowest empty state are means over any states that are degenerate with them. Those within 0.3 eV can differ, since a flatter band nearby can outweigh that state.", "The rest of the states lies in shells that aren't named, such as most elements' outer s, or in no orbital, as between the atoms. Most metals' empty p shells aren't projected on, so their neighbours' counts and shares take in part of that weight.", "The empty d shell of Ba is projected on for the shares, and not for the counts.", "The d shells of Ba and Pu are wide enough to take in part of the neighbours' states, so their weight in the filled states can be too high.", "These states are calculated without spin–orbit coupling, which would split Ba 5p and Te 5p.", "The remaining notes are on the crystal's structure and ground state.", "A partly filled 5f shell has several states in r²SCAN, and a calculation can end in one that is up to 0.1 eV per atom above the lowest, with another gap and another ranking of the magnetic orders.", "r²SCAN+rVV10 can choose the wrong magnetic order, or give one to a crystal that really has none."], "caution": "The crystal's structure or ground state is in some doubt; see the notes after the results.", "values": {"filled_shells": {"Ag 4d": {"electrons_per_atom": 9.9, "centre_eV": -4.74, "lower_mark_eV": -5.1, "upper_mark_eV": -3.0}, "Ba 5p": {"electrons_per_atom": 6.0, "centre_eV": -13.94, "lower_mark_eV": -14.1, "upper_mark_eV": -13.5}, "Pu 6d": {"electrons_per_atom": 2.2, "centre_eV": null, "lower_mark_eV": null, "upper_mark_eV": -1.6}, "Pu 5f": {"electrons_per_atom": 5.4, "centre_eV": -1.13, "lower_mark_eV": -2.1, "upper_mark_eV": -0.6}, "Te 5s": {"electrons_per_atom": 1.7, "centre_eV": -11.05, "lower_mark_eV": -11.6, "upper_mark_eV": -9.4}, "Te 5p": {"electrons_per_atom": 4.8, "centre_eV": -2.56, "lower_mark_eV": -4.6, "upper_mark_eV": -1.2}}, "shares_within_0.3_eV_of_the_valence_band_top_percent": {"Te 5p": 47, "Pu 5f": 41, "Ag 4d": 4, "Pu 6d": 3, "Ba 5d": 2, "Te 5s": 1, "the rest": 3}, "shares_within_0.3_eV_of_the_conduction_band_bottom_percent": {"Pu 5f": 85, "Te 5p": 7, "Ba 5d": 3, "Pu 6d": 3, "Ag 4d": 1, "the rest": 2}, "shares_of_the_highest_filled_state_percent": {"Te 5p": 57, "Pu 5f": 33, "Ag 4d": 4, "Ba 5d": 2, "the rest": 4}, "shares_of_the_lowest_empty_state_percent": {"Pu 5f": 93, "Te 5p": 3, "Ba 5d": 2, "Ag 4d": 1, "the rest": 2}, "other_spins_edge_below_the_valence_band_top_eV": 0.62, "other_spins_edge_above_the_conduction_band_bottom_eV": 0.8, "top_and_bottom_have_opposite_spins": false}, "structure": {"cell": {"a": 4.545, "b": 15.076, "c": 11.506}, "sites": [["Ag", "4c", 0, 0.4696, 0.25], ["Ba", "4c", 0, 0.7544, 0.25], ["Pu", "4a", 0, 0, 0], ["Te", "4c", 0, 0.0813, 0.25], ["Te", "8f", 0, 0.3597, 0.0544]], "relaxed_in": "r²SCAN+rVV10", "starting_structure": "a calculated one from the Alexandria database"}, "ground_state": {"method": "r²SCAN+rVV10", "program": "our DFT code", "energy_above_hull_meV_per_atom": 0, "magnetic_order": "ferromagnetic", "kind_of_order_is_decided_in_this_method": false}, "repeats": [{"of": "the analysis of the shells", "report": ["Where the record gives no value, any figure that this repeat has for it isn't a value either.", "Our own script projected VASP's r²SCAN+rVV10 states of our DFT code's structure on free atoms' orbitals, made orthogonal by Löwdin's method, so counts and shares are approximate.", "Filled states per atom, of the shells that this analysis covers, with their centre, and in brackets their mean energies around the 10% and the 90% mark: Ag 4d, 9.9 electrons at −4.79 eV (−5.19 to −3.05); Ba 5p, 6.0 electrons at −14.00 eV (−14.14 to −13.52); Pu 6d, 2.3 electrons at −4.07 eV (−11.13 to −1.69); Pu 5f, 5.4 electrons at −1.08 eV (−2.08 to −0.53); Te 5s, 1.7 electrons at −11.11 eV (−11.61 to −9.43); Te 5p, 4.7 electrons at −2.62 eV (−4.65 to −1.29).", "Energies are from the valence-band top, and states are counted down to −12 eV, or −17 for Ba 5p, Pu 6d, Te 5s and Te 5p. A shell may have gaps between its marks, and a little weight in a distant band can pull either one far out. The d shell of Pu is wide enough to take in part of its neighbours' states, so its count can be too high.", "The highest energy at which Ba 5p holds most of the states is −13.80 eV, and the next band begins 1.80 eV above that.", "In reality the 5f states of Pu are much changed by spin–orbit coupling and by correlation, which are left out, so their figures are only a rough guide."]}, {"of": "the analysis of the band edges", "report": ["Where the record gives no value, any figure that this repeat has for it isn't a value either.", "Our own script projected VASP's r²SCAN+rVV10 states of our DFT code's structure on free atoms' orbitals, made orthogonal by Löwdin's method, so counts and shares are approximate.", "States within 0.3 eV of the valence-band top: 48% Te 5p, 41% Pu 5f, 4% Ag 4d, 3% Pu 6d, 2% Ba 5d, 1% Te 5s and 3% in other orbitals. The highest filled state itself is 58% Te 5p, 31% Pu 5f, 5% Ag 4d, 2% Ba 5d and 3% in other orbitals.", "States within 0.3 eV of the conduction-band bottom: 85% Pu 5f, 6% Te 5p, 3% Pu 6d, 3% Ba 5d and 1% Ag 4d. The lowest empty state itself is 94% Pu 5f, 2% Te 5p and 1% Ba 5d.", "The analysis covers only Ag 4d, Ba 5d, Pu 6d, Pu 5f, Te 5s and Te 5p, so any other shell, such as the s of Ag, Ba and Pu, counts among the other orbitals, however large its part.", "The other spin's edge lies 0.68 eV below the top and 0.74 eV above the bottom. The top and the bottom have the same spin.", "In reality the 5f states of Pu are much changed by spin–orbit coupling and by correlation, which are left out, so their figures are only a rough guide."]}], "notes_on_the_results": {"notes": ["Part of Pu 6d lies far down, among the s bands, which pull its lower mark down to −11.1 eV, and can pull its centre too, which comes out at −4.08 eV, so neither is given as a value.", "The highest energy at which Ba 5p holds most of the states is −13.78 eV, and the next band begins 1.80 eV above that.", "The remaining notes are on the crystal's structure and ground state.", "The ground state's moments on plutonium are the spins alone, without the orbital moments that spin–orbit coupling brings. The real moments on plutonium, and their order, may be quite different, or they may vanish.", "The magnetic order is undecided, since the lowest states are too close to rank with confidence.", "The gap depends on the order: in r²SCAN+rVV10 and on the same k-points, another state, with opposed spins and no net moment, has a gap that is 0.12 eV wider.", "In r²SCAN+rVV10, a gap as narrow as this crystal's is often half the real one, or less."]}, "run_times": {"this_property": ["Our DFT code, r²SCAN+rVV10 single point with density of states, 2 runs (12 atoms, 147 k-points, 845-point k-mesh for the density of states, spin-polarised): 4.4 to 5.0 min each on 16 vCPUs (Intel Xeon).", "Of these, the runs added for the analysis of the shells (methods run: r²SCAN+rVV10) used 70 vCPU-minutes.", "Of these, the runs added for the analysis of the band edges (methods run: r²SCAN+rVV10) used 80 vCPU-minutes.", "A calculation may also rest on runs that weren't added for it."]}}